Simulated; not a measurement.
{"formula": "MgAlBO4", "space_group": "Pnma", "property": "surface energy and band edges", "of": {"face": "(1 1 0)", "termination": "BO, with 2 O at 0.70 Å and O at 1.10 Å beneath it as cut"}, "method": {"name": "r²SCAN on a slab, with HSE06 for the band edges that are marked so", "program": "dft", "known_error": "In our tests on ten faces, ionisation energies were on average 0.4 eV off in HSE06 and 0.8 in r²SCAN, and up to 1.1 and 1.7 too low (MgO), and seven faces' affinities 0.3 and 0.4 eV off on average, and up to 0.9 and 1.2; the surface energy is untested."}, "notes": ["The band edges are the crystal's own, and leave out the face's states in the gap.", "The cut isn't flat, but goes round some atoms.", "The cut breaks 12.2 Mg–O (2.04 to 2.20 Å), 8.1 Al–O (1.85 to 1.98 Å) and 4.1 B–O (1.48 Å) bonds per nm², for the two new faces together.", "The slab is bare and stoichiometric. A learned potential (PET-OMat) chose its cut and starting positions, from which r²SCAN relaxed it, with its middle held. A reconstruction may have been missed.", "The remaining notes are on the crystal's structure and ground state.", "The gap in r²SCAN is typically 20 to 30% too narrow, by our tests."], "caution": "Some of these results are doubtful; see the notes after them.", "structure": {"cell": {"a": 9.867, "b": 5.673, "c": 4.325}, "sites": [["Mg", "4c", 0.2243, 0.25, 0.4858], ["Al", "4a", 0, 0, 0], ["B", "4c", 0.4128, 0.25, 0.9086], ["O", "4c", 0.056, 0.25, 0.756], ["O", "4c", 0.4193, 0.25, 0.2404], ["O", "8d", 0.1489, 0.5387, 0.2649]], "relaxed_in": "r²SCAN", "starting_structure": "a measured one from the Crystallography Open Database", "slab": {"atoms": 140, "thickness_A": 24.6, "surface_cell": {"a": 4.33, "b": 11.38, "gamma": 90.0}}}, "values": {"surface_energy_J_per_m2": 1.56, "ionisation_energy_eV": 8.08, "electron_affinity_eV": 0.92, "ionisation_energy_hse06_eV": 8.91, "electron_affinity_hse06_eV": 0.65, "gap_at_face_eV": 4.21, "filled_surface_states_above_valence_top_eV": 1.26, "empty_surface_states_below_conduction_bottom_eV": 1.69, "tensile_surface_stress_averaged_over_directions_N_per_m": -0.4, "outer_atoms_move_out_from_slab_middle_A": {"O": -0.01, "B": -0.4}}, "ground_state": {"method": "r²SCAN", "program": "dft", "energy_above_hull_meV_per_atom": 0, "magnetic_order": "none"}, "notes_on_the_results": {"notes": ["The face's states suggest that broken B–O bonds are left dangling, and a face that rebonds can have a far lower energy and other band edges.", "The gap is wider than any in our tests, so the band edges may be off by more than in those."]}, "run_times": {"this_property": ["The learned potential PET-OMat, first guess at the structure, which DFT may not use (28 atoms): 13 s on 4 vCPUs (AMD EPYC).", "The learned potential PET-OMat, screening and relaxations of candidate slabs, 5 runs: from 10 s (at most 128 atoms) to 9.0 min (at most 128 atoms, 12 faces) on 16 vCPUs, summing to 19 min.", "r²SCAN relaxation in a fixed cell (56 atoms, 12 k-points, cell with vacuum, 6 steps): 60 s on 4 vCPUs (Intel Xeon 6975P-C).", "r²SCAN relaxation in a fixed cell, 7 runs (cell with vacuum): from 25 s (84 atoms, 12 k-points, 4 steps) to 4.2 min (224 atoms, 4 k-points, 8 steps) on 16 vCPUs (Intel Xeon), summing to 12 min.", "r²SCAN single point, 5 runs: from 11 s (28 atoms, 60 k-points) to 41 s (56 atoms, 20 k-points, cell with vacuum) on 4 vCPUs, summing to 1.9 min.", "r²SCAN single point, 10 runs (cell with vacuum): from 36 s (84 atoms, 10 k-points) to 1.7 min (140 atoms, 10 k-points) on 16 vCPUs (Intel Xeon), summing to 9.6 min.", "r²SCAN single point with band energies, 4 runs (cell with vacuum): from 95 s (84 atoms, 20 k-points, bands at 33 k-points) to 3.4 min (224 atoms, 4 k-points, bands at 14 k-points) on 16 vCPUs, summing to 9.9 min.", "r²SCAN single point with band energies, 2 runs (28 atoms, bands at 1 k-point): 11 s (30 k-points) and 13 s (32 k-points) on 4 vCPUs (Intel Xeon).", "HSE06 single point with band energies (28 atoms, 30 k-points, bands at 3 k-points): 28 s on 16 vCPUs (Intel Xeon).", "HSE06 single point, 4 runs (cell with vacuum): from 64 s (84 atoms, 6 k-points) to 7.7 min (140 atoms, 4 k-points) on 16 vCPUs, summing to 15 min.", "Together these used 18 vCPU-hours.", "These runs were for 4 cuts of its faces together."]}}